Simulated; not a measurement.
{"formula": "K2Pa(PO4)2", "space_group": "P-3", "property": "orbital make-up of the electronic states", "method": {"name": "r²SCAN, with Löwdin's projections of the states", "program": "our DFT code", "known_error": "In our tests on 61 crystals, our DFT code and VASP agreed within 0.05 eV on a centre and 1 point on a share nine times in ten, but another choice of orbitals often changes a share by 10 to 60% of itself, and typically moves a centre by 0.1 eV, or by 0.3 for an early metal's d and 0.7 for a metal's p."}, "notes": ["Our DFT code projects the states on free atoms' orbitals, made orthogonal by Löwdin's method, and our own script averages over energy, so counts and shares are approximate.", "A shell's centre is the mean energy of the middle 80% of its filled states, over all its element's atoms, and its marks are the means around their 10% and 90% points. Its count includes its share of the bonds, so a formally empty shell has one too.", "What a shell has below the lowest energy that is counted, as in the 2s bands of N, O and F, is left out, so its count can be short.", "Energies are from the valence-band top, and states are counted down to −12 eV, or −17 for K 3p. A shell may have gaps between its marks, so its centre is a mean and needn't be a level. Weight in a distant band can pull a mark far out, and the centre too.", "In reality the 5f states of Pa are much changed by spin–orbit coupling and by correlation, which are left out, so their figures are only a rough guide.", "The shares of the highest filled and the lowest empty state are means over any states that are degenerate with them. Those within 0.3 eV can differ, since a flatter band nearby can outweigh that state.", "The rest of the states lies in shells that aren't named, such as most elements' outer s, or in no orbital, as between the atoms. Most metals' empty p shells aren't projected on, so their neighbours' counts and shares take in part of that weight.", "The d shell of Pa is wide enough to take in part of the neighbours' states, so its weight in the filled states can be too high.", "The remaining notes are on the crystal's structure and ground state.", "Few compounds of Pa have been made, so a missing competing phase is likelier than usual.", "A partly filled 5f shell has several states in r²SCAN, and a calculation can end in one that is up to 0.1 eV per atom above the lowest, with another gap and another ranking of the magnetic orders.", "r²SCAN puts the filled 5f levels of protactinium too high and the empty ones too low, so the real gap may be much wider than r²SCAN's, as it was by 1.5 to 2 eV in our tests of three dioxides.", "With spin–orbit coupling a gap in r²SCAN is usually too narrow, so it needn't be nearer the real one than the gap without.", "r²SCAN can choose the wrong magnetic order, or give one to a crystal that really has none."], "caution": "The crystal's structure or ground state is in some doubt; see the notes after the results.", "structure": {"cell": {"a": 5.259, "c": 9.381}, "sites": [["K", "2d", "1/3", "2/3", 0.3551], ["Pa", "1a", 0, 0, 0], ["P", "2d", "1/3", "2/3", 0.7947], ["O", "2d", "1/3", "2/3", 0.6338], ["O", "6g", 0.0738, 0.3767, 0.8535]], "relaxed_in": "r²SCAN", "starting_structure": "a guess, made by putting other elements into another crystal's structure, and relaxing or resizing it with learned potentials"}, "values": {"filled_shells": {"K 3p": {"electrons_per_atom": 6.0, "centre_eV": -14.75, "lower_mark_eV": -14.8, "upper_mark_eV": -14.7}, "Pa 6d": {"electrons_per_atom": 1.3, "centre_eV": -7.18, "lower_mark_eV": -10.4, "upper_mark_eV": -4.6}, "Pa 5f": {"electrons_per_atom": 1.8, "centre_eV": -2.14, "lower_mark_eV": -7.3, "upper_mark_eV": 0.0}, "P 3p": {"electrons_per_atom": 1.0, "centre_eV": -8.08, "lower_mark_eV": -9.1, "upper_mark_eV": -6.2}, "O 2p": {"electrons_per_atom": 4.9, "centre_eV": -5.8, "lower_mark_eV": -8.9, "upper_mark_eV": -3.8}}, "shares_within_0.3_eV_of_the_valence_band_top_percent": {"Pa 5f": 99}, "shares_within_0.3_eV_of_the_conduction_band_bottom_percent": {"Pa 5f": 92, "O 2p": 4, "P 3p": 1, "the rest": 3}, "shares_of_the_highest_filled_state_percent": {"Pa 5f": 99, "O 2p": 1}, "shares_of_the_lowest_empty_state_percent": {"Pa 5f": 89, "O 2p": 4, "P 3p": 1, "the rest": 6}, "other_spins_edge_below_the_valence_band_top_eV": 3.55, "other_spins_edge_above_the_conduction_band_bottom_eV": 0.19, "top_and_bottom_have_opposite_spins": false}, "ground_state": {"method": "r²SCAN", "program": "our DFT code", "energy_above_hull_meV_per_atom": 0, "magnetic_order": "ferromagnetic", "kind_of_order_is_decided_in_this_method": false}, "notes_on_the_results": {"notes": ["The highest energy at which K 3p holds most of the states is −14.63 eV, and the next band begins 3.45 eV above that.", "The remaining notes are on the crystal's structure and ground state.", "The ground state's moments on protactinium are the spins alone, without the orbital moments that spin–orbit coupling brings. The real moments on protactinium, and their order, may be quite different, or they may vanish.", "The magnetic order is undecided, since the lowest states are too close to rank with confidence."]}, "run_times": {"this_property": ["Our DFT code, r²SCAN single point with density of states (13 atoms, 108 k-points, 864-point k-mesh for the density of states, spin-polarised): 27 s on 16 vCPUs (AMD EPYC)."]}}